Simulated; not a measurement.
{"material": "amorphous Ge₂₃As₁₈Se₄₁Te₁₈", "nominal_atomic_percent": {"As": 18.0, "Ge": 23.0, "Se": 41.0, "Te": 18.0}, "how_its_cells_were_made": "A learned potential (a NEP) cooled 6 melts of about 100 atoms (starting temperature 1200 K) at 0.7 K/ps, under 0.3 GPa, and another, PET-MAD, annealed them. VASP, in r²SCAN+rVV10 without spin, then relaxed each glass's atoms and volume at 0 K. The melts were cooled under a load, which was chosen to bring six trial glasses near their measured densities. So fast a quench leaves more disorder than a real glass has, and the composition may really crystallise or unmix.", "cell": "Number 3 of 6. One cell's values scatter about the glass's.", "atoms_in_the_cell": {"As": 18, "Ge": 23, "Se": 41, "Te": 18}, "structure": {"method": "A learned potential's quench, last relaxed in r²SCAN+rVV10 by our DFT code.", "cubic_cell_side_angstrom": 14.543, "positions_angstrom": {"As": [[10.62, 14.33, 1.0], [6.29, 14.35, 6.52], [8.36, 4.19, 7.16], [14.27, 8.28, 6.26], [13.35, 3.27, 9.12], [8.23, 5.06, 1.84], [7.88, 7.15, 0.57], [3.93, 2.59, 13.77], [10.37, 7.24, 0.14], [0.86, 4.47, 2.32], [0.77, 10.09, 11.74], [10.23, 2.57, 6.98], [1.74, 3.52, 11.62], [6.21, 11.03, 12.51], [9.66, 5.45, 8.9], [8.04, 10.78, 1.67], [2.4, 10.65, 13.52], [1.06, 5.28, 4.75]], "Ge": [[4.45, 4.31, 3.05], [9.9, 10.94, 13.22], [11.91, 4.76, 12.33], [0.37, 11.8, 8.3], [13.4, 10.21, 13.23], [14.01, 13.1, 6.31], [11.32, 1.63, 3.46], [10.67, 6.76, 6.97], [6.31, 5.33, 10.21], [13.0, 1.71, 11.03], [4.04, 13.54, 0.17], [14.33, 1.74, 5.51], [5.83, 10.78, 8.51], [2.78, 12.64, 3.21], [12.44, 9.9, 6.69], [7.44, 12.52, 10.98], [14.52, 6.89, 14.21], [7.15, 1.47, 9.36], [0.94, 12.15, 0.34], [2.93, 8.58, 7.01], [5.59, 4.43, 13.89], [1.97, 9.17, 3.03], [5.0, 11.1, 5.2]], "Se": [[0.64, 14.27, 4.57], [12.89, 3.19, 4.29], [10.62, 5.5, 1.8], [12.94, 10.6, 8.89], [9.48, 1.39, 4.99], [13.55, 8.84, 0.64], [5.97, 14.35, 10.63], [1.69, 3.11, 5.81], [2.68, 2.92, 2.3], [12.6, 13.98, 10.4], [5.17, 6.08, 12.18], [10.23, 9.06, 6.64], [5.6, 9.14, 6.79], [12.21, 14.07, 2.79], [2.31, 10.42, 8.66], [13.14, 0.64, 7.26], [5.16, 5.79, 1.29], [2.53, 10.69, 5.03], [11.5, 9.76, 11.94], [13.05, 6.35, 6.96], [14.37, 8.06, 3.88], [10.75, 2.23, 1.23], [4.49, 11.66, 1.53], [12.36, 11.75, 5.22], [7.66, 3.4, 10.69], [10.39, 11.0, 1.0], [1.85, 14.3, 0.89], [0.65, 11.38, 2.56], [11.05, 2.55, 12.13], [13.34, 12.48, 13.95], [8.12, 9.49, 12.7], [3.85, 2.39, 11.37], [7.9, 7.0, 9.52], [5.55, 1.78, 7.63], [4.58, 12.65, 7.32], [8.05, 11.49, 8.9], [10.05, 6.19, 12.51], [4.76, 5.07, 8.41], [13.14, 5.33, 10.39], [13.35, 4.82, 14.24], [1.81, 6.32, 1.09]], "Te": [[9.38, 5.46, 5.11], [5.75, 0.94, 0.14], [8.52, 12.08, 3.87], [5.04, 0.5, 4.28], [3.16, 6.91, 9.16], [3.48, 12.7, 12.28], [9.48, 0.62, 8.63], [3.5, 6.14, 4.71], [5.03, 9.55, 10.69], [6.49, 2.86, 3.82], [8.0, 3.52, 14.24], [0.4, 1.51, 12.71], [0.61, 13.48, 10.31], [1.39, 3.16, 9.06], [8.26, 14.26, 2.26], [1.03, 7.51, 11.92], [9.47, 13.35, 12.32], [7.98, 8.44, 2.84]]}}, "density": {"method": "The volume that VASP's r²SCAN+rVV10 gave after the learned potential's quench.", "known_error": "It was about 4% under the measured density in 32 chalcogenide glasses and films.", "g_per_cm3": 4.62}, "thermal_conductivity": {"method": "Calculated by the harmonic theory of Allen and Feldman, in r²SCAN+rVV10 without spin, by our plane-wave PAW DFT code. That relaxed the cell's atoms again at its volume, to 0.003 eV/Å, and found its force constants by perturbation theory, at 300 eV and Γ. They were interpolated to 4×4×4 wavevectors, with the long-ranged forces of the Born charges. A mode's diffusivity sums its couplings to the others by the heat flux, and we gave that sum's delta function a Gaussian's standard deviation of 0.37 meV, which is four spacings of the lower half of the modes. The modes have Bose–Einstein statistics, and the structure is frozen at every temperature. Anharmonicity, the long free paths of sound waves, any electrons' heat and a film's interfaces are left out.", "known_error": "It usually reads low, and it failed its check on changes. For about 35 chalcogenide glasses and films at room temperature, it gave a median of about 0.75 of the measured value, and 0.6 to 1.15 for eight in ten. Most bulk selenides read about 0.7, as did Ge₂Sb₂Te₅, the best-measured film, while one laboratory's films and two Te-rich glasses mostly read high. It followed the changes among bulk Ge–Ga–Se glasses, but among like tellurides it did worse than assuming none. Other temperatures are unchecked, and many such glasses soften or crystallise below 600 K.", "at_300_k_w_per_m_k": 0.143, "along_x_y_and_z_at_300_k_w_per_m_k": [0.126, 0.157, 0.146], "by_temperature_w_per_m_k": {"100 K": 0.13, "150 K": 0.137, "200 K": 0.141, "250 K": 0.142, "300 K": 0.143, "400 K": 0.144, "500 K": 0.144, "600 K": 0.145}}, "dielectric_response": {"method": "Perturbation theory in r²SCAN+rVV10 by our DFT code, on one shifted k-point, with the ions' part from the harmonic modes at Γ. One soft mode can dominate that part in a cell.", "known_error": "These weren't checked against measurements, and defect levels in a quenched cell's gap can inflate them. In 99 chalcogenide cells the electronic constant was a median 6% above that of a method in VASP, and the static one 9%.", "electronic_dielectric_constant": 9.19, "static_dielectric_constant": 12.9, "mean_born_charges_e": {"As": 0.93, "Ge": 2.38, "Se": -1.53, "Te": -0.47}}, "run_times": ["r²SCAN+rVV10 relaxation, perturbation theory with a field and Allen–Feldman sums in our DFT code (100 atoms): 1,158 s on 16 vCPUs (AMD EPYC)."]}